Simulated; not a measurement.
{"formula": "Gd7Pt3", "space_group": "P6_3mc", "property": "relaxed structure and formation energy", "method": {"name": "r²SCAN", "program": "our DFT code", "known_error": "On alloys and other crystals with few anions or none in our tests, it missed measured formation enthalpies by 0.05 eV per atom and volumes by 1.5% on average. Its competing phases and elements may have used any of our builds. Put on one zero, their energies agreed within 0.13 meV per atom in nine of ten, but about one magnetic run in fifty ended in another state."}, "notes": ["A learned potential took the relaxation's first steps, and DFT finished it. No distortion of lower symmetry was looked for, except any that an order of spins or orbitals brings, so the crystal may be unstable against one.", "The values with spin–orbit coupling rest on a further run, with no atom moved and the spins started along c. All the others leave it out. In our tests on six compounds, our DFT code and VASP differed by 0.01 eV per atom on average in the coupling's effect on the formation energy.", "The hull is built from a list of measured and predicted phases of these elements, in the same method. Most of those were relaxed by a learned potential and then loosely by DFT, which in a few left the potential's cell as it was.", "In our tests the cohesive energies of 22 transition metals missed by 0.4 eV per atom on average, and a compound carries its elements' errors in proportion.", "The states at the Fermi level are averaged over about 0.1 eV.", "A label such as Gd1 counts that element's sites, in the structure's order.", "The formation energy is relative to ferromagnetic hcp Gd and fcc Pt.", "Our list of phases has no other structure of this formula, so none was compared.", "r²SCAN can choose the wrong magnetic order in a metal."], "values": {"formation_energy_eV_per_atom": -0.854, "energy_above_hull_meV_per_atom": 0, "cohesive_energy_eV_per_atom": 5.37, "band_gap_eV": 0.0, "states_at_fermi_level_per_eV_per_atom": 0.61, "unenhanced_sommerfeld_coefficient_mJ_per_K2_per_mol_of_atoms": 1.44, "density_g_per_cm3": 10.16, "volume_Å3_per_atom": 27.55, "magnetic_order": "ferromagnetic", "kind_of_order_is_decided_in_this_method": true, "net_moment_μB_per_formula_unit": 54.76, "formation_energy_with_spin_orbit_eV_per_atom": -0.842, "band_gap_with_spin_orbit_eV": 0.0, "states_at_fermi_level_with_spin_orbit_per_eV_per_atom": 0.67, "dimensions_of_bonding": 3, "is_polar": true, "nearest_neighbours_Å": {"Gd–Pt": 2.87}, "neighbours": {"Gd1": "3 Pt at 2.91 Å and 9 Gd (3 at 3.57, 3 at 3.75 and 3 at 3.79 Å)", "Gd2": "4 Pt (1 at 2.91, 2 at 2.93 and 1 at 3.75 Å) and 5 Gd (2 at 3.69, 2 at 3.74 and 1 at 3.75 Å)", "Gd3": "4 Pt (2 at 2.87 and 2 at 3.54 Å, the nearest two 99° apart) and 11 Gd at 3.45 to 3.94 Å", "Pt": "9 Gd (6 at 2.87 to 2.93 and 3 at 3.54 to 3.75 Å)"}, "lowest_mixture_of_other_formulas": [{"formula": "Gd2Pt", "space_group": "Pnma", "share_of_atoms": 0.6, "formation_energy_eV_per_atom": -0.915}, {"formula": "Gd3Pt", "space_group": "Pnma", "share_of_atoms": 0.4, "formation_energy_eV_per_atom": -0.692, "structure_is_from": "the Materials Project"}], "energy_above_that_mixture_meV_per_atom": -28}, "structure": {"cell": {"a": 10.016, "c": 6.341}, "sites": [["Gd", "2b", "1/3", "2/3", 0], ["Gd", "6c", 0.1295, 0.8705, 0.1988], ["Gd", "6c", 0.461, 0.539, 0.5146], ["Pt", "6c", 0.1882, 0.8118, 0.7684]], "relaxed_in": "r²SCAN", "before_relaxation": {"source": "a calculated one from the Open Quantum Materials Database", "space_group": "P6_3mc", "cell": {"a": 9.946, "c": 6.295}, "sites": [["Gd", "2b", "1/3", "2/3", 0], ["Gd", "6c", 0.1262, 0.8738, 0.1995], ["Gd", "6c", 0.462, 0.538, 0.5022], ["Pt", "6c", 0.1899, 0.8101, 0.7622]]}}, "notes_on_the_results": {"notes": ["The relaxed crystal is itself among the listed phases, one built by analogy with a form of Gd₇Pd₃."]}, "run_times": {"relaxation_and_ground_state": ["Our DFT code, r²SCAN single point (20 atoms, 36 k-points, spin-polarised): 87 s on 4 vCPUs (AMD EPYC).", "Our DFT code, r²SCAN single point, 13 runs (spin-polarised): from 31 s (20 atoms, 96 k-points, light settings) to 6.0 min (40 atoms, 144 k-points) on 16 vCPUs (AMD EPYC), summing to 19 min.", "Our DFT code, r²SCAN relaxation, 2 runs (spin-polarised): 93 s (20 atoms, 96 k-points, 6 steps) and 6.6 min (40 atoms, 40 k-points, 5 steps) on 16 vCPUs (AMD EPYC).", "Our DFT code, r²SCAN single point with band energies (20 atoms, 288 k-points, bands at 72 k-points, spin-polarised): 3.4 min on 16 vCPUs (AMD EPYC).", "Our DFT code, r²SCAN single point with density of states (20 atoms, 45 k-points, 360-point k-mesh for the density of states, spin-polarised): 59 s on 16 vCPUs (AMD EPYC).", "Our DFT code, r²SCAN+SOC single point with density of states (20 atoms, 45 k-points, 360-point k-mesh for the density of states): 3.6 min on 16 vCPUs (AMD EPYC).", "Together these used 9.5 vCPU-hours."]}}